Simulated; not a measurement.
{"formula": "Ce3Si2S8I", "space_group": "C2/c", "property": "orbital make-up of the electronic states", "method": {"name": "r²SCAN, with Löwdin's projections of the states", "program": "our DFT code", "known_error": "In our tests on 61 crystals, our DFT code and VASP agreed within 0.05 eV on a centre and 1 point on a share nine times in ten, but another choice of orbitals often changes a share by 10 to 60% of itself, and typically moves a centre by 0.1 eV, or by 0.3 for an early metal's d and 0.7 for a metal's p."}, "notes": ["Our DFT code projects the states on free atoms' orbitals, made orthogonal by Löwdin's method, and our own script averages over energy, so counts and shares are approximate.", "A shell's centre is the mean energy of the middle 80% of its filled states, over all its element's atoms, and its marks are the means around their 10% and 90% points. Its count includes its share of the bonds, so a formally empty shell has one too.", "Energies are from the valence-band top, and states are counted down to −12 eV, or −17 for Ce 5d, Si 3p, S 3p and I 5p. A shell may have gaps between its marks, so its centre is a mean and needn't be a level. Weight in a distant band can pull a mark far out, and the centre too.", "The shares of the highest filled and the lowest empty state are means over any states that are degenerate with them. Those within 0.3 eV can differ, since a flatter band nearby can outweigh that state.", "The rest of the states lies in shells that aren't named, such as most elements' outer s, or in no orbital, as between the atoms. Most metals' empty p shells aren't projected on, so their neighbours' counts and shares take in part of that weight.", "The d shell of Ce is wide enough to take in part of the neighbours' states, so its weight in the filled states can be too high.", "These states are calculated without spin–orbit coupling, which would split Ce 4f and I 5p.", "The remaining notes are on the crystal's structure and ground state.", "r²SCAN leaves the 4f electron of trivalent Ce at the Fermi level, which can make an insulator a metal. A partly filled 4f shell has several states in r²SCAN, and a calculation can end in one that is up to 0.1 eV per atom above the lowest.", "r²SCAN can choose the wrong magnetic order, or give one to a crystal that really has none."], "caution": "The crystal's structure or ground state is in some doubt; see the notes after the results.", "structure": {"cell": {"a": 16.064, "b": 7.899, "c": 10.93, "beta": 97.71}, "sites": [["Ce", "4e", 0, 0.0963, 0.25], ["Ce", "8f", 0.1985, 0.3765, 0.6817], ["Si", "8f", 0.16, 0.0363, 0.0302], ["S", "8f", 0.0691, 0.1528, 0.5448], ["S", "8f", 0.1451, 0.2437, 0.1463], ["S", "8f", 0.1501, 0.098, 0.8407], ["S", "8f", 0.2187, 0.4313, 0.4146], ["I", "4e", 0, 0.5137, 0.25]], "relaxed_in": "r²SCAN", "starting_structure": "a measured one from the Crystallography Open Database"}, "values": {"filled_shells": {"Ce 5d": {"electrons_per_atom": 1.6, "centre_eV": null, "lower_mark_eV": null, "upper_mark_eV": -1.7}, "Ce 4f": {"electrons_per_atom": 1.2, "centre_eV": -0.21, "lower_mark_eV": -2.1, "upper_mark_eV": 0.0}, "Si 3p": {"electrons_per_atom": 2.2, "centre_eV": null, "lower_mark_eV": null, "upper_mark_eV": -3.7}, "S 3p": {"electrons_per_atom": 4.6, "centre_eV": -3.11, "lower_mark_eV": null, "upper_mark_eV": -1.5}, "I 5p": {"electrons_per_atom": 5.3, "centre_eV": -2.06, "lower_mark_eV": -3.6, "upper_mark_eV": -1.3}}, "shares_within_0.3_eV_of_the_valence_band_top_percent": {"Ce 4f": 98, "S 3p": 1}, "shares_within_0.3_eV_of_the_conduction_band_bottom_percent": {"Ce 4f": 97, "S 3p": 1, "Ce 5d": 1, "the rest": 1}, "shares_of_the_highest_filled_state_percent": {"Ce 4f": 97, "S 3p": 2}, "shares_of_the_lowest_empty_state_percent": {"Ce 4f": 97, "Ce 5d": 1, "S 3p": 1, "the rest": 1}, "other_spins_edge_below_the_valence_band_top_eV": 0.02, "other_spins_edge_above_the_conduction_band_bottom_eV": 0.08, "top_and_bottom_have_opposite_spins": false}, "ground_state": {"method": "r²SCAN", "program": "our DFT code", "energy_above_hull_meV_per_atom": 0, "magnetic_order": "ferrimagnetic"}, "notes_on_the_results": {"notes": ["Part of Ce 5d lies far down, among the s bands, which pull its lower mark down to −12.3 eV, and can pull its centre too, which comes out at −4.09 eV, so neither is given as a value.", "Part of Si 3p lies far down, among the s bands, which pull its lower mark down to −13.2 eV, and can pull its centre too, which comes out at −7.63 eV, so neither is given as a value.", "Part of S 3p lies far down, among the s bands, which pull its lower mark down to −5.7 eV, so that isn't given as a value.", "The remaining notes are on the crystal's structure and ground state.", "Beside the open 4f shell of trivalent Ce, the gap in r²SCAN usually opens at the 4f levels, and one of this size was typically a third of HSE06's in our tests."]}, "run_times": {"this_property": ["Our DFT code, r²SCAN single point with density of states (28 atoms, 48 k-points, 320-point k-mesh for the density of states, spin-polarised): 54 min on 16 vCPUs (AMD EPYC)."]}}